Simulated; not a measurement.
{"material": "amorphous Ge₀.₉Al₀.₁O₁.₆₇N₀.₁₉ on Si", "family": "amorphous insulators on silicon, germanium and other cubic channels", "design": {"channel": "Si", "host": "Ge", "guest": "Al", "share": 0.1, "nitrogen": 0.1}, "what": "one cell of amorphous Ge₀.₉Al₀.₁O₁.₆₇N₀.₁₉", "formula": "Al4Ge37N8O68", "method": "Quenched from the melt with the learned potential PET-MAD, which also gave the vibrations, and relaxed with its cell in r²SCAN (our DFT code). The gap with vibrations is from one snapshot, so its difference from the gap at rest is noisy. A gap is at Γ. It passes over one filled level for every 20 anions, and up to as many empty ones that are spread over fewer than ten atoms. The optical permittivity is from r²SCAN in VASP.", "check_against_measurements": {"summary": "This method failed its check, against internal photoemission from one group on 12 channels and photoemission from seven groups on silicon. Between channels, a change in the insulator's conduction edge over the channel's valence edge was 0.68 eV off (root mean square), where 0.5 was allowed and predicting no change gives 0.70. A change of insulator was 0.69 eV off for electrons, against 0.64, and 0.87 for holes, against 0.92. Without silica, both were about twice as far off as predicting no change. Against internal photoemission, the conduction edges of insulators other than silica lay 0.5 eV too low on silicon, on average, and 0.5 eV too high on germanium. Barriers for holes were 0.7 eV too high on average, and Al₂O₃'s and HfO₂'s on silicon 0.9 to 2.3 eV too high. Nine of the alloy channels weren't compared, SiGe among them. The channel's gap, which the barrier for electrons subtracts, is unchecked, as are the density, the permittivity and the bonds.", "properties": {}}, "caveats": ["By our own rule, a cell is partly crystallised if its cations' strongest Bragg peak is over half a perfect crystal's. Glassy ones have 0.15 to 0.4 of it, and some lie between.", "The hybrid's gaps of these glasses can miss those of real films by about 2 eV either way. Silica's is 9.9 eV against a measured 8.9 (Afanas'ev and Stesmans, 2000)."], "quench_ps": 14.7, "partly_crystallised": false, "density_g_cm3": 3.856, "optical_permittivity_zz": 2.86, "gap_ev": {"r2scan": 3.129, "hse06": 4.205, "dielectric_dependent_pbe0": 5.934, "dielectric_dependent_pbe0_with_vibrations": 5.743}, "cations": {"Al": {"anions_around": 4.25, "median_bond_angstrom": 1.758}, "Ge": {"anions_around": 4.108, "median_bond_angstrom": 1.758}}, "largest_force_left_ev_angstrom": 0.04, "structure_from_learned_potential": {"lattice_angstrom": [[12.03, 0.0, 0.0], [0.0, 12.03, 0.0], [0.0, 0.0, 12.03]], "sites_fractional": [["N", 0.5249, 0.536, 0.3891], ["O", 0.1438, 0.1048, 0.2695], ["N", 0.1602, 0.5103, 0.2903], ["O", 0.7922, 0.56, 0.4069], ["N", 0.7546, 0.3576, 0.8778], ["O", 0.2586, 0.9327, 0.1584], ["O", 0.0924, 0.6443, 0.9465], ["Ge", 0.1981, 0.6564, 0.6481], ["O", 0.5003, 0.728, 0.8218], ["O", 0.0151, 0.5547, 0.489], ["O", 0.406, 0.7356, 0.2425], ["N", 0.259, 0.5727, 0.5347], ["O", 0.5083, 0.3402, 0.8359], ["O", 0.4804, 0.5672, 0.635], ["Ge", 0.4188, 0.5782, 0.5012], ["O", 0.6615, 0.8096, 0.0687], ["Ge", 0.4028, 0.0121, 0.866], ["Ge", 0.1401, 0.0165, 0.9471], ["O", 0.745, 0.2157, 0.6761], ["O", 0.3969, 0.1355, 0.7961], ["O", 0.3032, 0.0376, 0.9787], ["Ge", 0.2933, 0.3224, 0.5381], ["Ge", 0.3748, 0.0476, 0.1159], ["Ge", 0.665, 0.576, 0.3356], ["Ge", 0.9019, 0.9534, 0.2043], ["O", 0.9056, 0.0956, 0.2379], ["Ge", 0.1609, 0.9625, 0.2625], ["O", 0.1557, 0.3676, 0.4907], ["O", 0.1829, 0.7222, 0.1458], ["Ge", 0.5643, 0.6393, 0.7276], ["Ge", 0.1614, 0.7635, 0.9936], ["Ge", 0.6755, 0.4219, 0.1333], ["O", 0.6782, 0.1168, 0.4966], ["O", 0.3424, 0.9058, 0.7892], ["O", 0.6349, 0.9921, 0.6985], ["O", 0.0059, 0.1597, 0.4466], ["Al", 0.334, 0.7988, 0.1352], ["O", 0.2847, 0.3172, 0.2603], ["N", 0.5346, 0.9528, 0.9136], ["O", 0.512, 0.2251, 0.6215], ["Ge", 0.6173, 0.4238, 0.8863], ["O", 0.1056, 0.1262, 0.041], ["Ge", 0.0102, 0.6036, 0.8356], ["N", 0.6821, 0.1309, 0.8976], ["O", 0.3071, 0.1966, 0.4639], ["Al", 0.6891, 0.8651, 0.3589], ["O", 0.9396, 0.2895, 0.0262], ["O", 0.3126, 0.3173, 0.6823], ["O", 0.449, 0.9158, 0.1224], ["Ge", 0.5779, 0.9239, 0.0565], ["Ge", 0.7948, 0.8307, 0.0037], ["Ge", 0.0147, 0.1637, 0.3056], ["Al", 0.0249, 0.2797, 0.5229], ["O", 0.8695, 0.9395, 0.0643], ["O", 0.7622, 0.8861, 0.8708], ["O", 0.0857, 0.5871, 0.7119], ["O", 0.6527, 0.4141, 0.2778], ["Ge", 0.4359, 0.2605, 0.7386], ["O", 0.0354, 0.896, 0.2291], ["O", 0.1179, 0.2884, 0.8698], ["Ge", 0.123, 0.8193, 0.4563], ["Ge", 0.8158, 0.6625, 0.6813], ["O", 0.9668, 0.4735, 0.8836], ["O", 0.6544, 0.0351, 0.1144], ["O", 0.4962, 0.2607, 0.3318], ["O", 0.9983, 0.8978, 0.4561], ["Ge", 0.6464, 0.2395, 0.5711], ["Ge", 0.0535, 0.1918, 0.7806], ["O", 0.6792, 0.7123, 0.6721], ["O", 0.9131, 0.1754, 0.8228], ["O", 0.9636, 0.6226, 0.2042], ["O", 0.8153, 0.4683, 0.0799], ["O", 0.0332, 0.3032, 0.2655], ["Ge", 0.7265, 0.0183, 0.5901], ["O", 0.3631, 0.0913, 0.253], ["Ge", 0.1483, 0.5199, 0.4434], ["O", 0.1516, 0.7854, 0.5928], ["Ge", 0.1557, 0.3735, 0.2271], ["O", 0.5863, 0.4639, 0.0241], ["O", 0.4254, 0.7274, 0.4752], ["Ge", 0.776, 0.2207, 0.82], ["O", 0.8651, 0.9929, 0.6341], ["O", 0.0708, 0.2395, 0.6503], ["O", 0.214, 0.9092, 0.3876], ["O", 0.1227, 0.0669, 0.8107], ["O", 0.6354, 0.7246, 0.3572], ["Ge", 0.5378, 0.3862, 0.3917], ["O", 0.6451, 0.3577, 0.4917], ["O", 0.6815, 0.2747, 0.1017], ["Ge", 0.3622, 0.7692, 0.8439], ["O", 0.6363, 0.5411, 0.8065], ["Ge", 0.0828, 0.2678, 0.008], ["O", 0.1215, 0.7008, 0.3725], ["O", 0.8886, 0.6798, 0.8054], ["N", 0.3145, 0.7609, 0.9854], ["O", 0.8499, 0.7016, 0.0222], ["O", 0.7066, 0.5914, 0.1936], ["O", 0.156, 0.3693, 0.0818], ["Ge", 0.8726, 0.3995, 0.9611], ["Ge", 0.3585, 0.2142, 0.3275], ["Ge", 0.6626, 0.9895, 0.842], ["Ge", 0.6218, 0.1586, 0.0419], ["O", 0.8044, 0.8787, 0.2778], ["Al", 0.8401, 0.6113, 0.1329], ["O", 0.829, 0.5262, 0.6353], ["N", 0.086, 0.8836, 0.9606], ["Ge", 0.4869, 0.7766, 0.3535], ["O", 0.7462, 0.9006, 0.4934], ["O", 0.8936, 0.7421, 0.586], ["O", 0.2876, 0.6802, 0.7574], ["Ge", 0.8892, 0.878, 0.5455], ["Ge", 0.8814, 0.4955, 0.5019], ["O", 0.5491, 0.9085, 0.3513], ["O", 0.9048, 0.3553, 0.4991], ["Ge", 0.0998, 0.642, 0.2386], ["O", 0.4724, 0.1473, 0.0527], ["O", 0.3984, 0.4092, 0.4823]]}, "structure_after_r2scan": {"lattice_angstrom": [[11.621, -0.165, -0.092], [-0.165, 12.272, 0.023], [-0.092, 0.023, 12.067]], "sites_fractional": [["N", 0.5266, 0.5373, 0.391], ["O", 0.1459, 0.1065, 0.2784], ["N", 0.1651, 0.5101, 0.2901], ["O", 0.7916, 0.5647, 0.4084], ["N", 0.752, 0.3574, 0.8801], ["O", 0.255, 0.9376, 0.157], ["O", 0.0976, 0.646, 0.9448], ["Ge", 0.1995, 0.6511, 0.646], ["O", 0.5041, 0.7337, 0.8207], ["O", 0.0152, 0.5509, 0.4872], ["O", 0.3995, 0.7418, 0.2499], ["N", 0.2593, 0.565, 0.5371], ["O", 0.5041, 0.3332, 0.8282], ["O", 0.4812, 0.5609, 0.639], ["Ge", 0.4206, 0.5742, 0.5035], ["O", 0.6605, 0.8069, 0.0578], ["Ge", 0.3967, 0.0069, 0.8605], ["Ge", 0.1322, 0.0151, 0.9468], ["O", 0.7511, 0.2231, 0.6769], ["O", 0.3952, 0.1262, 0.7871], ["O", 0.2996, 0.0331, 0.9746], ["Ge", 0.2926, 0.316, 0.5321], ["Ge", 0.3742, 0.0451, 0.1142], ["Ge", 0.6639, 0.5921, 0.3343], ["Ge", 0.8956, 0.9596, 0.202], ["O", 0.902, 0.0998, 0.2297], ["Ge", 0.1619, 0.9671, 0.2663], ["O", 0.1515, 0.3624, 0.4861], ["O", 0.1818, 0.7278, 0.1455], ["Ge", 0.5618, 0.638, 0.7335], ["Ge", 0.1567, 0.7694, 0.9925], ["Ge", 0.6686, 0.4005, 0.1293], ["O", 0.6903, 0.1223, 0.4961], ["O", 0.3343, 0.9003, 0.7843], ["O", 0.64, 0.998, 0.6962], ["O", 0.9914, 0.1624, 0.4442], ["Al", 0.3325, 0.8035, 0.1377], ["O", 0.2921, 0.3215, 0.264], ["N", 0.5324, 0.952, 0.9102], ["O", 0.5136, 0.2218, 0.614], ["Ge", 0.6109, 0.4197, 0.8849], ["O", 0.101, 0.1247, 0.0396], ["Ge", 0.0113, 0.601, 0.836], ["N", 0.6828, 0.1294, 0.8958], ["O", 0.3041, 0.1935, 0.4588], ["Al", 0.6853, 0.8719, 0.3672], ["O", 0.9388, 0.2941, 0.0305], ["O", 0.3078, 0.3055, 0.6757], ["O", 0.4507, 0.9171, 0.1244], ["Ge", 0.5792, 0.9202, 0.0519], ["Ge", 0.8, 0.8303, 0.9977], ["Ge", 0.0122, 0.166, 0.3049], ["Al", 0.0155, 0.2781, 0.5228], ["O", 0.8697, 0.942, 0.0613], ["O", 0.7674, 0.8882, 0.8655], ["O", 0.0797, 0.5856, 0.7089], ["O", 0.6482, 0.4223, 0.2683], ["Ge", 0.4346, 0.2503, 0.7306], ["O", 0.0305, 0.9021, 0.2331], ["O", 0.1246, 0.285, 0.8703], ["Ge", 0.1308, 0.8164, 0.454], ["Ge", 0.8184, 0.6631, 0.6796], ["O", 0.9718, 0.4727, 0.8888], ["O", 0.6594, 0.0304, 0.1105], ["O", 0.5029, 0.2618, 0.3362], ["O", 0.0082, 0.8988, 0.4607], ["Ge", 0.6532, 0.2425, 0.5665], ["Ge", 0.0559, 0.1904, 0.7798], ["O", 0.6784, 0.7093, 0.673], ["O", 0.9141, 0.1758, 0.8297], ["O", 0.9668, 0.6116, 0.1985], ["O", 0.8043, 0.4716, 0.0809], ["O", 0.035, 0.3029, 0.2656], ["Ge", 0.7365, 0.0255, 0.5906], ["O", 0.3676, 0.0935, 0.2498], ["Ge", 0.1486, 0.5113, 0.4425], ["O", 0.1637, 0.7796, 0.5892], ["Ge", 0.1605, 0.3754, 0.2255], ["O", 0.5721, 0.4404, 0.0246], ["O", 0.421, 0.7217, 0.4835], ["Ge", 0.7756, 0.2245, 0.8216], ["O", 0.8789, 0.9988, 0.638], ["O", 0.066, 0.2364, 0.6488], ["O", 0.2244, 0.9067, 0.3844], ["O", 0.1203, 0.066, 0.8103], ["O", 0.6312, 0.733, 0.3699], ["Ge", 0.5412, 0.3905, 0.39], ["O", 0.652, 0.3613, 0.4906], ["O", 0.6907, 0.2613, 0.1062], ["Ge", 0.3617, 0.7697, 0.8445], ["O", 0.6292, 0.5447, 0.8217], ["Ge", 0.084, 0.2649, 0.0071], ["O", 0.1207, 0.7012, 0.3706], ["O", 0.8861, 0.6739, 0.8088], ["N", 0.3153, 0.77, 0.9861], ["O", 0.8562, 0.7054, 0.0223], ["O", 0.7067, 0.6195, 0.2001], ["O", 0.164, 0.3643, 0.0812], ["Ge", 0.8719, 0.4031, 0.9671], ["Ge", 0.3605, 0.2125, 0.325], ["Ge", 0.6656, 0.9895, 0.8398], ["Ge", 0.6256, 0.1503, 0.0382], ["O", 0.7937, 0.8885, 0.2761], ["Al", 0.8354, 0.6157, 0.1321], ["O", 0.827, 0.5292, 0.6349], ["N", 0.0756, 0.8825, 0.9565], ["Ge", 0.4787, 0.7814, 0.3653], ["O", 0.7523, 0.9076, 0.4983], ["O", 0.9005, 0.7494, 0.5931], ["O", 0.2882, 0.6744, 0.7604], ["Ge", 0.8989, 0.8833, 0.5535], ["Ge", 0.8756, 0.4937, 0.5029], ["O", 0.5414, 0.9125, 0.3674], ["O", 0.8956, 0.356, 0.5027], ["Ge", 0.1048, 0.6405, 0.2387], ["O", 0.4726, 0.1445, 0.0509], ["O", 0.3999, 0.4067, 0.4815]]}, "run_times": ["r²SCAN and HSE06 on the channel's crystal in our DFT code (8 atoms): 26 s on 16 vCPUs (Intel Xeon).", "melt, quench and vibrations of the glass with PET-MAD, 6 runs (117 atoms): 1,802 to 2,969 s each on 4 vCPUs (AMD EPYC, Intel Xeon).", "r²SCAN relaxation of the glass in our DFT code, 6 runs (117 atoms): 127 to 879 s each on 16 vCPUs (AMD EPYC, Intel Xeon).", "levels of the glass in our DFT code, once with HSE06 and twice with dielectric-dependent PBE0, 6 runs (117 atoms): 381 to 1,161 s each on 16 vCPUs (AMD EPYC, Intel Xeon).", "melt and quench of the insulator on the channel with PET-MAD, 10 runs (229 atoms): 546 to 2,068 s each on 16 vCPUs (AMD EPYC, Intel Xeon).", "r²SCAN relaxation of the stack in our DFT code, 10 runs (229 atoms): 94 to 533 s each on 16 vCPUs (AMD EPYC, Intel Xeon)."]}